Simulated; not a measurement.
{"fragment": "NH", "formula": "HN", "covered_by": "F*, 14 in the cell, or 13.9 a nm²", "face": "Rh(111)", "about": "Part of a network of reactions for the thermal atomic layer deposition of Rh on itself. The slab was cut from the crystal at rev-vdW-DF2's lattice (a = 3.811 Å), and is 6.6 Å thick, with its lowest 50% of atoms held. In rev-vdW-DF2's tests of this slab with Cl, CO and an adatom, a finer k-mesh than the energies' moved an energy of adsorption by up to 0.01 eV (0.6%), a wider cell (where the site was the same) by 0.04 eV (2.1%), and more held layers by 0.06 eV (3.0%), where the percentages are of those energies' mean size. The clean slab has no moment in rev-vdW-DF2, but r²SCAN+rVV10 has a magnetic state that is 3 meV an atom lower, which isn't used.", "method": "Plane-wave PAW DFT in our DFT code. rev-vdW-DF2 made the structures and vibrations, from starts that learned potentials proposed, and r²SCAN+rVV10, optB88-vdW and RPBE are single points on those structures. optB88-vdW is close kin to rev-vdW-DF2, so their agreement shows little. RPBE has no dispersion, so it binds large fragments too weakly, to the slab and to each other. A star marks what is adsorbed. Energies are electronic, with no zero-point energy unless they say so. PET-MAD ran with D3 dispersion. The slab is Rh64, with its lowest 32 atoms held, in a cell of 1.01 nm² by 22.5 Å, with a dipole correction. Its k-mesh is 2×2 shifted for structures and 3×3 shifted for energies, which are extrapolated from a Gaussian smearing of 0.2 eV. Each energy had a search for lower electronic states. rev-vdW-DF2's also tested for a magnet, and the other methods have spin only where it found one. In a bond or a structure the slab's atoms are marked (s) and the layer's (l), and z is from the slab's highest atom under the layer alone. Atoms count as bonded within 1.22 times the sum of their covalent radii plus 0.1 Å, and hollows of different stacking aren't told apart. Wavenumbers are with the slab held still, so by the reduced mass the stretch of a bond to one of its atoms is too low, by up to about half where that atom is much the lighter. The layer is held still too, so the stretch of a heavy atom's bond to one of its light atoms can be several times too low. The layer's copies are spectators, and whatever the equation names is added to them. Every structure has that same count, which stay whole on the slab but are arranged anew, and its energy is taken against the layer alone, as its own search arranged it, which needn't be the lowest way. What is added can squeeze the spectators into the rest of a small cell, which can cost more than on a wide face at this coverage. Only a metal atom that is added, bare or in a complex, may bond to spectators, and not if one of its ligands is their like. Any other bond to one counts as another species, and so as another step. Whether such a layer would form, or last at a process's temperature, isn't tested here.", "the_layer_alone_in_rev-vdW-DF2": {"copies_by_their_bonds": {"F to 1 Rh": 5, "F to 2 Rh": 5, "F to 3 Rh": 4}}, "known_errors": ["Against 9 binding energies of H, O and small molecules on Ru, Rh and Ir, derived from measurements, the mean absolute error was 0.33 eV (29% of the mean size) in rev-vdW-DF2, 0.49 (43%) in r²SCAN+rVV10, 0.33 (29%) in optB88-vdW and 0.29 (25%) in RPBE. In rev-vdW-DF2, all of them were too strong. RPBE's error is mostly that of NH₃ and two alkanes, which it binds too weakly or not at all. In rev-vdW-DF2, 7 differences between them of over 0.2 eV (0.61 on average) were 25% off, and 100% had the right sign. So rev-vdW-DF2 missed our pass mark (0.2 eV and 25%, with differences under 50% off and 85% right in sign). Trends between faces are barely tested. No measured case had a halogen, a precursor or a large ligand, or was on Mo or a compound.", "That check is of clean faces. Among spectators only two values were checked, water's binding among O on Ru and CO's barrier to burning among O on Rh (with 0.44 of a layer, against the measured 0.5), and the mean absolute error was 0.18 eV (20% of the mean size) in rev-vdW-DF2, 0.33 (37%) in r²SCAN+rVV10, 0.18 (21%) in optB88-vdW and 0.27 (30%) in RPBE. These are too few for a pass.", "A lower arrangement may exist. A fragment that is no step's reactant has seldom had such a start.", "Of 161 random states and tops on covered faces, a search twice as long from another seed found one lower by over 0.1 eV for 29 (18%), by 1.12 eV at most, and only a higher one for 25. It found one for 1 of the 2 that had none.", "In 14 random cases with no spin in the narrower cells, VASP's r²SCAN+rVV10 gave the saddles' heights over their two ends within 0.008 eV of this program's on average (1.0% of their mean size), and 0.04 eV at worst."], "search": "The learned potential PET-MAD relaxed 56 starts, and then 32 changes to the lowest. Some were set aside, as a spectator rose out of contact with the slab (9 starts); it bonded to a spectator (4 starts). Another learned potential relaxed the lowest again. DFT relaxed 3 of the proposed structures.", "reaction": "NH3(g) → NH* + H2(g)", "its_energy_eV": {"covered": {"r²SCAN+rVV10": 0.99, "optB88-vdW": 1.26, "RPBE": 2.23, "signs": "agree"}, "clean": {"rev-vdW-DF2": -0.25, "r²SCAN+rVV10": -0.28, "optB88-vdW": -0.24, "RPBE": 0.26}}, "rise_from_the_clean_face_eV": {"r²SCAN+rVV10": 1.27, "optB88-vdW": 1.51, "RPBE": 1.97, "signs": "agree"}, "in_rev-vdW-DF2": {"bonded": "N to 3 Rh", "bonded_on_the_clean_face": "N to 3 Rh", "bonds_to_the_slab_Å": {"N1–Rh(s)": [1.9, 1.93, 1.94]}, "own_bonds_Å": {"N1–H2": 1.04}, "bader_charge_e": -0.3, "bader_charges_e": {"N1": -0.77, "H2": 0.47}, "work_function_eV": {"the_layer_alone": 8.38, "with_it": 7.81}, "wavenumbers_cm-1": "463 530 603 836 866 3271", "to_the_nearest_spectators_Å": ["N1–F(l) 2.49", "N1–F(l) 2.77", "N1–F(l) 2.83"], "structure_Å": "N1 0.00 0.00 1.07; H2 -0.01 0.04 2.11; Rh(s) 1.32 0.91 -0.01; Rh(s) -1.38 0.87 0.01; Rh(s) -0.09 -1.56 -0.02; F(l) -0.95 2.24 1.58; F(l) -0.65 -2.64 1.61; F(l) 1.83 2.10 1.58"}, "run_times": ["a search for a fragment's layers with the learned potential PET-MAD (88 atoms): 1,709 s on 16 vCPUs (AMD EPYC).", "anneals by molecular dynamics, and relaxations with a learned potential, and not DFT (78 atoms): 141 s on one shared H100.", "relaxations with a learned potential, and not DFT, 2 runs (78 to 80 atoms): 2 s each on one shared H100.", "rev-vdW-DF2 relaxation of a slab in our DFT code, 7 runs (78 to 80 atoms): 59 to 111 s each on 16 vCPUs (AMD EPYC, Intel Xeon).", "rev-vdW-DF2 single point on a slab in our DFT code, with a search for lower electronic states, 3 runs (78 to 80 atoms): 27 to 442 s each on 16 vCPUs (AMD EPYC, Intel Xeon).", "a search for a fragment's poses with the learned potential PET-MAD (66 atoms): 81 s on 16 vCPUs (AMD EPYC).", "a search for a fragment's poses among spectators with the learned potential PET-MAD (80 atoms): 206 s on 16 vCPUs (AMD EPYC).", "r²SCAN+rVV10 single point on a slab in our DFT code, with a search for lower electronic states, 2 runs (78 to 80 atoms): 136 to 246 s each on 16 vCPUs (AMD EPYC, Intel Xeon).", "optB88-vdW single point on a slab in our DFT code, with a search for lower electronic states, 2 runs (78 to 80 atoms): 49 to 52 s each on 16 vCPUs (AMD EPYC).", "RPBE single point on a slab in our DFT code, with a search for lower electronic states, 2 runs (78 to 80 atoms): 30 to 85 s each on 16 vCPUs (AMD EPYC, Intel Xeon).", "rev-vdW-DF2 force constants of an adsorbate by finite differences in our DFT code (80 atoms): 350 s on 16 vCPUs (Intel Xeon)."]}